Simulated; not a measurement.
{"formula": "Pb0.489Sr0.511Se", "space_group": "Fm-3m", "property": "random alloy", "of": {"alloy": "Pb1-xSrxSe", "x": 0.511}, "method": {"name": "r²SCAN+rVV10 on a special quasirandom cell of 90 atoms, at 0 K and without the entropy of mixing; the gap is HSE06's without spin–orbit coupling, self-consistent on one k-point, plus what a dense mesh adds in the end members, and with degenerate band edges averaged", "program": "The DFT code, and icet 4.0 for the arrangement", "known_error": "In our tests on seven alloys with a gap and no moments, whose interaction parameters were between 0 and 0.25 eV, those lay 0.03 eV from measured or fitted values on average, usually above."}, "notes": ["The distances are means over each shared site's 6 nearest atoms.", "Our list of phases has no other structure of this formula, so none was compared."], "structure": {"cell": {"a": 6.199}, "sites": [[{"Pb": 0.489, "Sr": 0.511}, "4a", 0, 0, 0], ["Se", "4b", 0.5, 0.5, 0.5]], "relaxed_in": "r²SCAN+rVV10", "starting_structure": "one between the relaxed PbSe and SrSe, both begun in the structure of PbSe, which is a measured one from the Crystallography Open Database"}, "values": {"band_gap_eV": null, "end_members_gaps_in_this_structure_eV": {"PbSe": 0.72, "SrSe": 3.06}, "mixing_energy_meV_per_atom": 7.8, "interaction_parameter_eV_per_shared_site": 0.062, "formation_energy_eV_per_atom": -1.54, "density_g_per_cm3": 6.28, "volume_Å3_per_atom": 29.78, "volume_above_vegards_law_percent": 0.3, "mean_nearest_neighbour_distances_Å": {"Pb–Se": 3.1, "Sr–Se": 3.1}}, "ground_state": {"method": "r²SCAN+rVV10", "program": "dft", "energy_above_hull_meV_per_atom": 13}, "notes_on_the_results": {"notes": ["Its gap in HSE06 has no value. Taken as they stand, this cell's levels give 2.39 eV, but that is 0.5 eV above the line between the end members' gaps, and so small a cell probably lacks the clusters that would narrow it.", "Among measured and predicted phases the hull is of SrPbSe2 (P4/mmm) and SrSe (Fm-3m), and lies 5 meV per atom below the end members in this structure, from which the mixing energy is taken.", "The structure is the supercell's average, in PbSe's symmetry, and the atoms lie up to 0.04 Å from its sites. A learned potential took the relaxation's first steps, and DFT finished it.", "The formation energy is relative to fcc Pb, fcc Sr (ferromagnetic in r²SCAN+rVV10, unlike the real metal; the moments lower it by about 8 meV per atom) and trigonal Se."]}, "run_times": {"this_property": ["r²SCAN+rVV10 single point, 8 runs (2 atoms): from 1 s (9×9×9 k-mesh) to 7 s (360 k-points) on 4 vCPUs, summing to 35 s.", "r²SCAN+rVV10 relaxation, 4 runs (2 atoms): from 4 s (5×5×5 k-mesh, 2 steps) to 17 s (4×4×4 k-mesh, 6 steps) on 4 vCPUs, summing to 33 s.", "r²SCAN+rVV10 relaxation (90 atoms, 2×2×2 k-mesh, 4 steps): 22 min on 16 vCPUs (AMD EPYC).", "r²SCAN+rVV10 single point with band energies, 6 runs (2 atoms): from 2 s (7×7×7 k-mesh, bands at 3 k-points) to 5 s (5×5×5 k-mesh, bands at 6 k-points) on 4 vCPUs, summing to 19 s.", "r²SCAN+rVV10 single point with band energies (90 atoms, 1 k-point, bands at 4 k-points): 5.7 min on 16 vCPUs (Intel Xeon).", "r²SCAN+rVV10+SOC single point with band energies, 3 runs (2 atoms): from 7 s (6×6×6 k-mesh, bands at 6 k-points) to 13 s (45 k-points, bands at 3 k-points) on 4 vCPUs (Intel Xeon), summing to 32 s.", "r²SCAN+rVV10+SOC single point with band energies (90 atoms, 1 k-point, bands at 1 k-point): 41 min on 32 vCPUs (Intel Xeon).", "The learned potential PET-MAD, first guess at the structure, which DFT may not use (2 atoms): 9 s on 4 vCPUs (AMD EPYC).", "The learned potential PET-MAD, relaxations of the shaken end members, with the choice of their supercell (90 atoms): 29 s on 4 vCPUs (Intel Xeon).", "HSE06 single point with band energies, 4 runs (2 atoms, bands at 3 k-points): from 10 s (45 k-points) to 27 s (5×5×5 k-mesh) on 16 vCPUs, summing to 74 s.", "icet and the learned potential PET-MAD, search for a special quasirandom structure, and its relaxation to start DFT from (90 atoms): 20 s on 4 vCPUs (Intel Xeon).", "HSE06 single point with unfolded bands (90 atoms, 1 k-point, bands at 1 k-point): 13 min on 32 vCPUs (AMD EPYC).", "Together these used 37 vCPU-hours.", "Of these, the runs added for a random alloy's supercell used 37 vCPU-hours.", "Its runs, timed or not, include those on its pure end members."]}}